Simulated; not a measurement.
{"formula": "CaH4P2O8", "space_group": "P-1", "property": "orbital make-up of the electronic states", "method": {"name": "r²SCAN, with Löwdin's projections of the states", "program": "our DFT code", "known_error": "In our tests on 61 crystals, our DFT code and VASP agreed within 0.05 eV on a centre and 1 point on a share nine times in ten, but another choice of orbitals often changes a share by 10 to 60% of itself, and typically moves a centre by 0.1 eV, or by 0.3 for an early metal's d and 0.7 for a metal's p."}, "notes": ["Our DFT code projects the states on free atoms' orbitals, made orthogonal by Löwdin's method, and our own script averages over energy, so counts and shares are approximate.", "A shell's centre is the mean energy of the middle 80% of its filled states, over all its element's atoms, and its marks are the means around their 10% and 90% points. Its count includes its share of the bonds, so a formally empty shell has one too.", "What a shell has below the lowest energy that is counted, as in the 2s bands of N, O and F, is left out, so its count can be short.", "Energies are from the valence-band top, and states are counted down to −12 eV. A shell may have gaps between its marks, so its centre is a mean and needn't be a level. Weight in a distant band can pull a mark far out, and the centre too.", "The shares of the highest filled and the lowest empty state are means over any states that are degenerate with them. Those within 0.3 eV can differ, since a flatter band nearby can outweigh that state.", "The empty d shell of Ca is projected on for the shares, and not for the counts.", "The d shell of Ca is wide enough to take in part of the neighbours' states, so its weight in the filled states can be too high.", "The remaining notes are on the crystal's structure and ground state.", "The gap in r²SCAN is typically 20 to 30% too narrow, by our tests."], "caution": "Some of these results are doubtful; see the notes after them.", "structure": {"cell": {"a": 5.539, "b": 8.034, "c": 8.008, "alpha": 102.4, "beta": 105.17, "gamma": 100.3}, "sites": [["Ca", "2i", 0.1976, 0.8483, 0.4728], ["H", "1a", 0, 0, 0], ["H", "1e", 0.5, 0.5, 0], ["H", "2i", 0.0979, 0.6847, 0.7991], ["H", "2i", 0.1406, 0.5342, 0.1856], ["H", "2i", 0.4564, 0.1625, 0.0477], ["P", "2i", 0.2261, 0.2057, 0.2842], ["P", "2i", 0.4298, 0.7418, 0.1597], ["O", "2i", 0.0718, 0.0809, 0.36], ["O", "2i", 0.0822, 0.3651, 0.2798], ["O", "2i", 0.1921, 0.1157, 0.0848], ["O", "2i", 0.151, 0.6515, 0.1627], ["O", "2i", 0.4128, 0.3945, 0.8518], ["O", "2i", 0.3758, 0.7966, 0.9789], ["O", "2i", 0.5051, 0.2833, 0.3886], ["O", "2i", 0.4712, 0.1013, 0.6792]], "relaxed_in": "r²SCAN", "starting_structure": "a calculated one from the Materials Project"}, "values": {"filled_shells": {"H 1s": {"electrons_per_atom": 0.4, "centre_eV": -7.54, "lower_mark_eV": -9.5, "upper_mark_eV": -4.5}, "P 3p": {"electrons_per_atom": 1.1, "centre_eV": -5.21, "lower_mark_eV": -8.0, "upper_mark_eV": -2.4}, "O 2p": {"electrons_per_atom": 5.0, "centre_eV": -3.0, "lower_mark_eV": -7.2, "upper_mark_eV": -0.6}}, "shares_within_0.3_eV_of_the_valence_band_top_percent": {"O 2p": 97, "Ca 3d": 1, "the rest": 1}, "shares_within_0.3_eV_of_the_conduction_band_bottom_percent": {"H 1s": 17, "Ca 3d": 6, "O 2p": 3, "P 3p": 1, "the rest": 73}, "shares_of_the_highest_filled_state_percent": {"O 2p": 98, "Ca 3d": 1, "the rest": 1}, "shares_of_the_lowest_empty_state_percent": {"H 1s": 17, "Ca 3d": 5, "O 2p": 2, "P 3p": 1, "the rest": 76}}, "ground_state": {"method": "r²SCAN", "program": "our DFT code", "energy_above_hull_meV_per_atom": 63, "magnetic_order": "none"}, "notes_on_the_results": {"notes": ["The rest of the states lies in shells that aren't named, such as most elements' outer s, or in no orbital, as between the atoms. At the conduction-band bottom it is so large that the named shells are a poor description. Most metals' empty p shells aren't projected on, so their neighbours' counts and shares take in part of that weight.", "The remaining notes are on the crystal's structure and ground state.", "The crystal's relaxation moved far from the starting structure.", "The crystal lies 63 meV per atom above another structure of this formula, one from the Materials Project in space group P-1 too but with its atoms arranged differently."]}, "run_times": {"this_property": ["Our DFT code, r²SCAN single point with density of states, 2 runs (30 atoms, 80 k-points, 704-point k-mesh for the density of states): 77 s to 2.1 min each on 16 vCPUs (AMD EPYC).", "Of these, the runs added for the analysis of the shells (methods run: r²SCAN) used 33 vCPU-minutes.", "Of these, the runs added for the analysis of the band edges (methods run: r²SCAN) used 21 vCPU-minutes.", "A calculation may also rest on runs that weren't added for it."]}}